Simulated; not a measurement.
{"material": "amorphous BaHfO₃ on monolayer WS₂", "family": "amorphous insulators on monolayer channels", "design": {"channel": "WS2", "host": "Hf", "guest": "Ba", "share": 0.5, "nitrogen": 0}, "what": "one cell of amorphous BaHfO₃", "formula": "Ba19Hf19O57", "method": "Quenched from the melt with the learned potential PET-MAD, which also gave the vibrations, and relaxed with its cell in r²SCAN (our DFT code). The gap with vibrations is from one snapshot, so its difference from the gap at rest is noisy. A gap is at Γ. It passes over one filled level for every 20 anions, and up to as many empty ones that are spread over fewer than ten atoms. The optical permittivity is from r²SCAN in VASP.", "check_against_measurements": {"summary": "This method failed its check, against 20 barriers for holes by photoemission on MoS₂ and WS₂ of one or more layers. A change of insulator was 1.31 eV off (root mean square), where 0.5 was allowed and predicting no change gives 1.28. The values were 1.0 eV off, and the worst, one each of TiO₂ and ZnO, 2.5 eV. Three changes of channel on silica were 0.95 eV off, against 0.57. Six conduction edges by internal photoemission were from 0.4 eV too low to 1.4 eV too high. These figures are from before hydrogen was tethered to the anions in the melt. The channel's gap, which the barrier for electrons subtracts, is unchecked, as are the density, the permittivity and the bonds.", "properties": {}}, "caveats": ["By our own rule, a cell is partly crystallised if its cations' strongest Bragg peak is over half a perfect crystal's. Glassy ones have 0.15 to 0.4 of it, and some lie between.", "The hybrid's gaps of these glasses can miss those of real films by about 2 eV either way. Silica's is 9.9 eV against a measured 8.9 (Afanas'ev and Stesmans, 2000)."], "quench_ps": 13.8, "partly_crystallised": false, "density_g_cm3": 6.692, "optical_permittivity_zz": 3.447, "gap_ev": {"r2scan": 3.708, "hse06": 4.659, "dielectric_dependent_pbe0": 5.75, "dielectric_dependent_pbe0_with_vibrations": 5.624}, "cations": {"Ba": {"anions_around": 5.947, "median_bond_angstrom": 2.711}, "Hf": {"anions_around": 5.526, "median_bond_angstrom": 2.072}}, "largest_force_left_ev_angstrom": 0.021, "structure_from_learned_potential": {"lattice_angstrom": [[11.965, 0.0, 0.0], [0.0, 11.965, 0.0], [0.0, 0.0, 11.965]], "sites_fractional": [["O", 0.2755, 0.7011, 0.5211], ["Hf", 0.1716, 0.7152, 0.1752], ["Hf", 0.6589, 0.1092, 0.7612], ["O", 0.4141, 0.8691, 0.4267], ["Ba", 0.5683, 0.7308, 0.8571], ["Ba", 0.3207, 0.3581, 0.249], ["O", 0.3406, 0.7081, 0.2306], ["O", 0.2441, 0.7643, 0.0297], ["O", 0.7351, 0.5608, 0.5155], ["O", 0.2691, 0.2256, 0.6469], ["Ba", 0.779, 0.9314, 0.011], ["O", 0.5325, 0.3738, 0.4169], ["Hf", 0.9087, 0.7253, 0.1947], ["O", 0.909, 0.8839, 0.8272], ["Hf", 0.0409, 0.4701, 0.1332], ["Ba", 0.2806, 0.5802, 0.9141], ["Ba", 0.9884, 0.0838, 0.782], ["O", 0.8819, 0.1405, 0.0601], ["Ba", 0.6169, 0.907, 0.3514], ["O", 0.0803, 0.3256, 0.2099], ["Hf", 0.8526, 0.4912, 0.3875], ["Ba", 0.595, 0.6488, 0.157], ["O", 0.1818, 0.5447, 0.2041], ["O", 0.9247, 0.5395, 0.2464], ["O", 0.3987, 0.7218, 0.7287], ["O", 0.9443, 0.1287, 0.3063], ["O", 0.4247, 0.9723, 0.2303], ["O", 0.918, 0.8257, 0.5797], ["Hf", 0.576, 0.5288, 0.4532], ["O", 0.9465, 0.8823, 0.1571], ["Ba", 0.1314, 0.8119, 0.6346], ["O", 0.788, 0.7146, 0.0775], ["O", 0.1902, 0.004, 0.7007], ["O", 0.5057, 0.8306, 0.0469], ["O", 0.3989, 0.5517, 0.4484], ["O", 0.1854, 0.9421, 0.4713], ["O", 0.4834, 0.2253, 0.2446], ["O", 0.9386, 0.6011, 0.4824], ["Hf", 0.5356, 0.4078, 0.0019], ["Hf", 0.3545, 0.8791, 0.0989], ["Ba", 0.9212, 0.6723, 0.8937], ["Ba", 0.4645, 0.2599, 0.5791], ["O", 0.1853, 0.349, 0.4226], ["O", 0.8781, 0.2701, 0.8359], ["O", 0.6818, 0.3912, 0.9255], ["Hf", 0.375, 0.5969, 0.6235], ["O", 0.7139, 0.0157, 0.1982], ["Ba", 0.8263, 0.1928, 0.5231], ["Hf", 0.805, 0.1469, 0.2147], ["O", 0.1905, 0.1227, 0.3118], ["O", 0.2669, 0.5092, 0.7011], ["O", 0.0577, 0.1625, 0.525], ["O", 0.2141, 0.8925, 0.2227], ["O", 0.9392, 0.3565, 0.4265], ["O", 0.4977, 0.0985, 0.7302], ["Hf", 0.0737, 0.2446, 0.3603], ["Ba", 0.7402, 0.4557, 0.7236], ["O", 0.4875, 0.5549, 0.9547], ["O", 0.3094, 0.0144, 0.0193], ["O", 0.0291, 0.6549, 0.0877], ["Ba", 0.4532, 0.9154, 0.6352], ["O", 0.1112, 0.2545, 0.8357], ["O", 0.9741, 0.4877, 0.7785], ["O", 0.6873, 0.1406, 0.9209], ["Hf", 0.8105, 0.7194, 0.505], ["Ba", 0.5173, 0.1065, 0.0804], ["Hf", 0.7895, 0.8703, 0.7065], ["O", 0.532, 0.4397, 0.1635], ["Hf", 0.6093, 0.3233, 0.2739], ["O", 0.6733, 0.2484, 0.6673], ["O", 0.7638, 0.7063, 0.7487], ["O", 0.6931, 0.8335, 0.553], ["Hf", 0.3871, 0.7119, 0.386], ["O", 0.8124, 0.755, 0.3425], ["Ba", 0.3087, 0.1614, 0.8496], ["O", 0.3595, 0.0827, 0.4831], ["Hf", 0.79, 0.2677, 0.9788], ["O", 0.7033, 0.2667, 0.1319], ["O", 0.4259, 0.294, 0.9755], ["O", 0.5539, 0.682, 0.3705], ["O", 0.7195, 0.2151, 0.3466], ["Hf", 0.0106, 0.373, 0.8875], ["Ba", 0.1206, 0.3697, 0.6331], ["Hf", 0.2088, 0.0954, 0.5648], ["Ba", 0.1332, 0.5617, 0.4156], ["O", 0.9146, 0.3889, 0.0301], ["Ba", 0.9986, 0.9263, 0.3765], ["O", 0.1219, 0.4568, 0.9859], ["O", 0.6963, 0.4775, 0.322], ["O", 0.0594, 0.733, 0.2988], ["O", 0.7992, 0.046, 0.6771], ["Ba", 0.0977, 0.0518, 0.1192], ["O", 0.6517, 0.9268, 0.7897], ["Hf", 0.304, 0.9902, 0.3484], ["O", 0.5309, 0.5232, 0.6202]]}, "structure_after_r2scan": {"lattice_angstrom": [[11.836, 0.153, -0.136], [0.153, 11.865, 0.021], [-0.136, 0.021, 12.218]], "sites_fractional": [["O", 0.2836, 0.7088, 0.5229], ["Hf", 0.1694, 0.7155, 0.1776], ["Hf", 0.6631, 0.1102, 0.7602], ["O", 0.4209, 0.872, 0.424], ["Ba", 0.5701, 0.7357, 0.868], ["Ba", 0.3202, 0.3615, 0.2646], ["O", 0.3421, 0.71, 0.2339], ["O", 0.2379, 0.7639, 0.034], ["O", 0.7342, 0.5618, 0.5115], ["O", 0.2664, 0.2256, 0.6483], ["Ba", 0.7869, 0.9331, 0.0051], ["O", 0.525, 0.366, 0.4086], ["Hf", 0.9035, 0.7276, 0.1962], ["O", 0.9194, 0.877, 0.8214], ["Hf", 0.0398, 0.4714, 0.1359], ["Ba", 0.2746, 0.5847, 0.9076], ["Ba", 0.9932, 0.081, 0.785], ["O", 0.8844, 0.1383, 0.0608], ["Ba", 0.6163, 0.9189, 0.3431], ["O", 0.0801, 0.3263, 0.2151], ["Hf", 0.8512, 0.4914, 0.3864], ["Ba", 0.5878, 0.6493, 0.1594], ["O", 0.1818, 0.5443, 0.2104], ["O", 0.9204, 0.5393, 0.2477], ["O", 0.4071, 0.7175, 0.7282], ["O", 0.9445, 0.1291, 0.3035], ["O", 0.422, 0.974, 0.23], ["O", 0.9175, 0.8211, 0.5792], ["Hf", 0.5742, 0.5206, 0.4499], ["O", 0.9449, 0.8824, 0.1576], ["Ba", 0.1346, 0.8118, 0.6385], ["O", 0.7822, 0.7179, 0.0798], ["O", 0.1927, 0.0036, 0.6987], ["O", 0.4991, 0.8325, 0.0497], ["O", 0.397, 0.5509, 0.4464], ["O", 0.1906, 0.9432, 0.4715], ["O", 0.4804, 0.2224, 0.232], ["O", 0.9391, 0.6001, 0.4804], ["Hf", 0.5345, 0.4089, 0.0018], ["Hf", 0.3478, 0.881, 0.1028], ["Ba", 0.9243, 0.6698, 0.899], ["Ba", 0.4617, 0.2669, 0.5827], ["O", 0.181, 0.3499, 0.4291], ["O", 0.8809, 0.2716, 0.842], ["O", 0.6822, 0.3971, 0.9268], ["Hf", 0.3786, 0.5968, 0.6217], ["O", 0.7121, 0.0126, 0.1846], ["Ba", 0.8224, 0.1854, 0.5189], ["Hf", 0.8035, 0.1421, 0.2097], ["O", 0.1907, 0.127, 0.3137], ["O", 0.262, 0.5173, 0.6917], ["O", 0.0569, 0.1617, 0.5232], ["O", 0.2108, 0.8955, 0.2259], ["O", 0.9322, 0.3519, 0.4267], ["O", 0.5012, 0.0989, 0.7243], ["Hf", 0.0705, 0.2466, 0.363], ["Ba", 0.7396, 0.457, 0.7244], ["O", 0.4803, 0.5576, 0.9565], ["O", 0.3011, 0.0166, 0.0213], ["O", 0.0244, 0.654, 0.0932], ["Ba", 0.4684, 0.9105, 0.629], ["O", 0.1162, 0.2539, 0.8397], ["O", 0.9779, 0.4877, 0.784], ["O", 0.6903, 0.1434, 0.9178], ["Hf", 0.8083, 0.7213, 0.4995], ["Ba", 0.5153, 0.1026, 0.0736], ["Hf", 0.7928, 0.8652, 0.7063], ["O", 0.5303, 0.4387, 0.1612], ["Hf", 0.606, 0.3164, 0.2703], ["O", 0.6765, 0.2492, 0.6655], ["O", 0.762, 0.7051, 0.7579], ["O", 0.6903, 0.8348, 0.555], ["Hf", 0.3902, 0.7146, 0.3869], ["O", 0.8095, 0.7627, 0.3416], ["Ba", 0.3135, 0.1549, 0.8448], ["O", 0.3615, 0.0878, 0.4819], ["Hf", 0.7922, 0.2702, 0.9799], ["O", 0.7058, 0.2686, 0.1318], ["O", 0.4313, 0.2933, 0.9647], ["O", 0.5556, 0.6776, 0.3718], ["O", 0.711, 0.1948, 0.3415], ["Hf", 0.0147, 0.3725, 0.8932], ["Ba", 0.1135, 0.3707, 0.6349], ["Hf", 0.211, 0.0946, 0.5647], ["Ba", 0.1368, 0.5664, 0.4195], ["O", 0.9168, 0.3897, 0.0322], ["Ba", 0.0035, 0.9256, 0.3732], ["O", 0.1233, 0.4591, 0.9925], ["O", 0.6933, 0.4676, 0.3254], ["O", 0.059, 0.7322, 0.2997], ["O", 0.8033, 0.0436, 0.6789], ["Ba", 0.0976, 0.0665, 0.1225], ["O", 0.6573, 0.9278, 0.7905], ["Hf", 0.305, 0.9939, 0.3499], ["O", 0.5321, 0.5095, 0.6139]]}, "run_times": ["r²SCAN and HSE06 on the channel in our DFT code, 2 runs (3 to 12 atoms): 22 to 28 s each on 16 vCPUs (AMD EPYC, Intel Xeon).", "melt, quench and vibrations of the glass with PET-MAD, 6 runs (95 atoms): 847 to 1,868 s each on 4 vCPUs (AMD EPYC, Intel Xeon).", "r²SCAN relaxation of the glass in our DFT code, 6 runs (95 atoms): 130 to 1,600 s each on 16 vCPUs (AMD EPYC, Intel Xeon).", "levels of the glass in our DFT code, once with HSE06 and twice with dielectric-dependent PBE0, 6 runs (95 atoms): 449 to 1,434 s each on 16 vCPUs (AMD EPYC, Intel Xeon).", "melt and quench of the film with PET-MAD, 16 runs (117 atoms): 1,477 to 2,010 s each on 4 vCPUs (AMD EPYC).", "relaxation of the sheet on the film with PET-MAD and D3, 16 runs (153 atoms): 359 to 568 s each on 4 vCPUs (AMD EPYC).", "r²SCAN+rVV10 relaxation of the stack in our DFT code, 16 runs (153 atoms): 69 to 397 s each on 16 vCPUs (AMD EPYC, Intel Xeon)."]}